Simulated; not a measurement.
{"formula": "CsSCN", "space_group": "Pnma", "property": "point defect", "of": {"defect": "Si on N's site"}, "method": {"name": "r²SCAN+rVV10 supercell at one k-point, searched from several starting structures in PBEsol, corrected for its size, and set against HSE06's band edges", "program": "VASP 6.6.1, with our DFT code for the band edges and the permittivity, and pydefect 0.10.1 for the correction", "known_error": "Twenty-four acceptors' levels were 0.26 eV from measured ones on average, and mostly too deep; formation energies were 0.5 eV off for Schottky and Frenkel pairs, nearly all in halides, and a like calculation of neutral oxygen vacancies was 0.8 eV off."}, "notes": ["Charges from +3 to −1 were calculated, in a supercell of 48 atoms whose images lie 10.0 Å apart. There, at one mean-value k-point, away from Γ, VASP relaxed 15 defect structures with PBEsol, and then, with r²SCAN+rVV10, the best at each charge that the defect held. A relaxation stops, often at its first step in the second functional, once it is predicted to gain under 4 meV more in the first or 8 meV in the second, and that gain is counted. One that runs out of steps may have up to 50 meV left. The size correction (after Kumagai and Oba) uses a static permittivity of 4.4 to 5.7 by axis.", "The remaining notes are on the crystal's structure and ground state.", "The gap in r²SCAN+rVV10 is typically 20 to 30% too narrow, by our tests."], "caution": "Some of these results are doubtful; see the notes after them.", "values": {"stable_charges": null, "transition_levels": null, "formation_energy_with_fermi_level_at_valence_band_top_eV": null, "formation_energy_with_fermi_level_in_mid_gap_eV": null}, "structure": {"cell": {"a": 7.885, "b": 6.186, "c": 8.346}, "sites": [["Cs", "4c", 0.1768, 0.25, 0.1094], ["C", "4c", 0.1697, 0.25, 0.5605], ["N", "4c", 0.2845, 0.25, 0.4698], ["S", "4c", 0.0153, 0.25, 0.6906]], "relaxed_in": "r²SCAN+rVV10", "starting_structure": "a calculated one from the Materials Project"}, "ground_state": {"method": "r²SCAN+rVV10", "program": "our DFT code", "energy_above_hull_meV_per_atom": 9, "magnetic_order": "none"}, "notes_on_the_results": {"notes": ["The band edges are HSE06's, by our DFT code, 5.4 eV apart. Aligned by the mean electrostatic potential, HSE06's valence-band top lies 0.42 eV below r²SCAN+rVV10's, and its conduction-band bottom 0.37 eV above r²SCAN+rVV10's, whose gap is 4.67 eV with the supercell's settings. Unless it is said below, a deep level stays put while those edges move, so its depth changes by that edge's shift.", "The defect's levels aren't settled, since at a charge of +3 and +2 the whole cell rearranged. Started from the same rearrangement, the perfect supercell gains nothing that matters in PBEsol, so the rearrangement is the defect's own, and reaches too far for this cell.", "The study goes on without counting those runs of the defect, so none of the numbers below is settled. That leaves no calculated state at a charge of +3 and +2, though one there may be stable. It may lie far lower, so any formation energy below may be far too high, and any charge beyond those that were calculated is a guess. As the Fermi level rises through the gap, the defect's charge goes from +1 to 0, then −1. (+1/0) isn't settled: it comes out 1.36 eV above the valence-band top and 4.09 eV below the conduction-band bottom, but would move towards the trapped hole's level by as much as that one is too deep. The crossing (+1/−1) doesn't depend on that, and lies 2.44 eV above the valence-band top. (0/−1) lies 3.52 eV above the valence-band top and 1.93 eV below the conduction-band bottom: its hole traps itself on and around one S (one with 1 C and 6 Cs neighbours). That comes from the closed shell's own orbital, counted from the band edge, which avoids the self-interaction that spreads such a carrier. This level moves with that edge, so HSE06's shift is no part of its depth. A missing state could only deepen the acceptor level.", "At a charge of −1, it has 1 C at 1.66 Å, where N had 1 C at 1.18 Å, and lies 0.3 Å off the site. At a charge of +1, it has 1 C at 1.74 Å, where N had 1 C at 1.18 Å, and lies 2.1 Å off the site, and one S atom has moved 1.2 Å off its site. At a charge of 0 the defect has the trapped hole. 33% of its orbital is on one S, with 31% on one Si and 22% on one C nearby. The S's bond to C, of 1.66 Å, shortens by 0.05 Å, and its 6 bonds to Cs, of 3.38 to 4.10 Å, lengthen by between 0.04 and 0.16 Å.", "Formation energy, not settled: 7.12 eV with the Fermi level in mid-gap (5.76 eV at the valence-band top and 5.18 eV at the conduction-band bottom), with chemical potentials, counted from the elements at 0 K, of −3.43 eV for Si and −0.01 eV for N, in equilibrium with elemental C, solid Cs₂S₂ (structure by analogy) and solid Cs₄SiS₄ (structure by analogy). By these energies the crystal can't form from N₂ at 1000 K and 1 bar (−1.03 eV for N), so the growth that needs the least of that gas is taken, whether or not it is the best.", "At a charge of 0 the defect can capture an electron from the conduction-band bottom, which frees 1.93 eV. Its luminescence isn't settled, since its levels aren't, so these numbers are only for information. The atoms then move, by 4.5 amu^½ Å in mass-weighted distance, and give 0.45 eV to phonons, so the emission peaks at 1.48 eV. Of that relaxation, 0.25 eV is the correction for the cell's size, mostly for the ions' polarisation beyond it. The motion and its forces are only those within the cell. By the forces that set off that motion, the phonons' mean energy is 78 meV, and so the Huang–Rhys factor is 5.8. That makes the band 0.44 eV wide at half its height in the cold, and 0.46 eV at 300 K. The two states' parabolas cross 1.2 eV up, which is the classical barrier to capture without light. Any error in HSE06's gap passes into these energies.", "At a charge of +3, +2 and +1 at least one starting structure didn't settle, or rearranged the whole cell, and is left out.", "These further numbers aren't settled. States at a charge of +3 and +2 aren't counted, since the whole cell rearranged. If they are counted, then by r²SCAN+rVV10's own states, at +3, +2, +1, 0 and −1, without the trapped one, (+2/+1) lies 1.46 eV above the valence-band top, and the uncounted state at a charge of +3 misses being stable by 0.71 eV.", "At a charge of +1 it has moved so far that it is really an interstitial beside a vacancy. Only the nearest neighbours are listed, so longer bonds may be left out."]}, "run_times": {"this_property": ["Our DFT code, r²SCAN single point, 2 runs (16 atoms): 10 s (24 k-points) and 18 s (96 k-points) on 4 vCPUs (AMD EPYC).", "Our DFT code, r²SCAN single point with band energies (16 atoms, 24 k-points, bands at 36 k-points): 7 s on 16 vCPUs (AMD EPYC).", "Our DFT code, r²SCAN single point with band energies, 2 runs (16 atoms, 24 k-points): 9 s (bands at 7 k-points) and 11 s (bands at 12 k-points) on 4 vCPUs (AMD EPYC).", "Our DFT code, HSE06 single point with band energies (16 atoms, 3×3×3 k-mesh, bands at 2 k-points): 81 s on 16 vCPUs (AMD EPYC).", "Our DFT code, r²SCAN single point with band energies (16 atoms, 54 k-points, bands at 4 k-points): 15 s on 4 vCPUs (AMD EPYC).", "Our DFT code, r²SCAN DFPT Γ-point phonons, permittivity and Born charges with their ground state (16 atoms, 24 k-points, further k-points of its own for the field's response): 32 s on 16 vCPUs (AMD EPYC).", "pydefect, finite-size charge corrections, 21 runs: 2 to 3 s each on 4 vCPUs, summing to 48 s.", "Its runs, timed or not, include those on the perfect crystal, and any on an element, but not those behind its hull of competing phases."]}}